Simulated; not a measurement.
{"material": "Al0.75Sc0.25N with Mg on 4.17% of the cation sites and Si on 4.17% of the cation sites, stress-free", "series": ["Wurtzites with 2 Mg on cation sites and 2 Si on cation sites, in a cell of 48 formula units, stress-free: the host changes", "Al0.75Sc0.25N with 2 Mg on cation sites and 2 X on cation sites, in a cell of 48 formula units, stress-free: the element X changes", "Al0.75Sc0.25N with n Mg on cation sites and n Si on cation sites, in a cell of 48 formula units, stress-free: the number n changes", "Al0.75Sc0.25N with 2 X on cation sites and 2 Si on cation sites, in a cell of 48 formula units, stress-free: the element X changes"], "method": "Plane-wave PAW DFT in our DFT code, with static nuclei, in a neutral periodic cell of 48 formula units, Al32Sc12Si2Mg2N48. Structures were searched with the learned potential PET-MAD, which also proposed the steps, and relaxed on r²SCAN+rVV10's forces at the k-point (¼, ¼, ¼). Values in r²SCAN, PBEsol and LDA are each relaxed again in that functional, on its own lattice, and HSE06's are single points on the r²SCAN+rVV10 structures. Energies, gaps and charges are taken on four k-points that include Γ, after a search for lower electronic states, which also tries spin in the main method, and in the others if the gap is narrow. A gap is between the last filled and the first empty level there, a defect's included. The smooth cutoff is centred at 570 eV, or 510 eV in HSE06. The cell's size and c/a are free, and it keeps its hexagonal or cubic shape. The cations are in one fixed quasi-random arrangement. Coordinations are Hoppe's effective ones, with their weighted bond lengths. The layered structure is the wurtzite's own cell, relaxed with each column's mean buckling held at zero, so it needn't be a minimum. Rock salt and zinc blende have a quasi-random arrangement of their own. Two cells' levels are lined up by the mean electrostatic potential at their N atoms. There is no vibrational, surface or interface energy.", "known_errors": ["The checks against measurements give mean differences, for r²SCAN+rVV10 unless another method is named. Our marks were set beforehand. A value's is in brackets, and changes between compositions or stresses have to be within 50% of their size, with 80% going the right way.", "The lattice constant a, against AlScN and GaScN films: 0.8% off on 13 values (mark 1%); the changes are 31% off; 9 of 9 go the right way. This met our marks.", "The ratio c/a, against AlScN, AlBN, GaScN and ZnMgO films: 0.9% off on 20 values (mark 1.5%); the changes are 33% off; 12 of 12 go the right way. This met our marks.", "The HSE06 gap, against AlScN, AlBN, AlYN and ZnMgO films: 12% off on 13 values (mark 10%); the changes are 39% off; 7 of 8 go the right way. This missed our marks.", "The dopant's share past which rock salt is lower than wurtzite, against where it first appears in films: 33% off on 4 values (mark 25%). This missed our marks. It's 49% against 35 to 40% in AlScN, 37% against 58% in ZnMgO, and 19% against 30% in AlCrN.", "Other dopants weren't checked, nor the effects of vacancies or strain.", "VASP's r²SCAN+rVV10 differs by 1% on 7 energies (of 339 meV per formula unit on average).", "In undoped crystals, on 33 energies (of 350 meV per formula unit on average), the differences from the RPA are 3% for r²SCAN+rVV10, 5% for r²SCAN, 9% for PBEsol, 6% for LDA and 4% for HSE06.", "A doped cell's stress-free phases are searched twice, the second time harder. So a lower form may remain.", "Another quasi-random arrangement of the dopants changed 36 energies between phases by 5% on average, and 27 meV per formula unit at most."], "energy_over_the_wurtzite_phase_meV_per_formula_unit": {"layered hexagonal (held flat)": {"r²SCAN+rVV10": 115.8, "r²SCAN": 126.4, "PBEsol": 78.4, "LDA": 69.4, "HSE06": 114.2, "methods_agree_on_the_sign": "yes"}, "rock salt": {"r²SCAN+rVV10": 172.0, "r²SCAN": 216.7, "PBEsol": 87.9, "LDA": 65.7, "HSE06": 176.4, "methods_agree_on_the_sign": "yes"}, "zinc blende": {"r²SCAN+rVV10": 111.9, "r²SCAN": 111.0, "PBEsol": 103.4, "LDA": 106.5, "HSE06": 115.5, "methods_agree_on_the_sign": "yes"}}, "lowest_of_these": {"r²SCAN+rVV10": "wurtzite", "r²SCAN": "wurtzite", "PBEsol": "wurtzite", "LDA": "wurtzite", "HSE06": "wurtzite"}, "changes": {"from": "AlN with Sc on 25% of the cation sites, stress-free", "the layered hexagonal (held flat) phase's energy over the wurtzite phase's, in meV per formula unit": {"r²SCAN+rVV10": 4.2, "r²SCAN": 4.1, "PBEsol": 3.6, "LDA": 3.0, "HSE06": 4.5, "methods_agree_on_the_sign": "yes"}, "the rock salt phase's energy over the wurtzite phase's, in meV per formula unit": {"r²SCAN+rVV10": 14.3, "r²SCAN": 14.3, "PBEsol": 13.4, "LDA": 12.3, "HSE06": 16.1, "methods_agree_on_the_sign": "yes"}, "the zinc blende phase's energy over the wurtzite phase's, in meV per formula unit": {"r²SCAN+rVV10": 12.1, "r²SCAN": 12.1, "PBEsol": 10.0, "LDA": 10.0, "HSE06": 11.8, "methods_agree_on_the_sign": "yes"}, "the wurtzite phase's gap, in eV": {"r²SCAN+rVV10": -0.4, "r²SCAN": -0.42, "PBEsol": -0.35, "LDA": -0.33, "HSE06": -0.39, "methods_agree_on_the_sign": "yes"}, "the wurtzite phase's last filled and first empty levels, in eV": {"HSE06": [0.22, -0.17]}}, "phases": {"wurtzite": {"search": "PET-MAD relaxed 51 starts, of which 51 kept this phase, and r²SCAN+rVV10 refined 2.", "r²SCAN+rVV10": {"a_A": 3.224, "c_A": 4.996, "c_over_a": 1.55, "mean_u": 0.3915, "least_and_most_buckling_of_a_column_A": [0.33, 0.67], "volume_per_cation_site_A3": 22.48, "by_element": {"Al": {"coordination": 4.0, "bond_A": 1.9, "bader_charge_e": 2.5}, "Si": {"coordination": 4.0, "bond_A": 1.779, "bader_charge_e": 3.14}, "Sc": {"coordination": 4.0, "bond_A": 2.074, "bader_charge_e": 1.88}, "Mg": {"coordination": 4.0, "bond_A": 2.058, "bader_charge_e": 1.69}, "N": {"coordination": 3.7, "bond_A": 1.924, "bader_charge_e": -2.34}}}, "r²SCAN": {"a_A": 3.227, "c_A": 5.009}, "PBEsol": {"a_A": 3.23, "c_A": 4.989}, "LDA": {"a_A": 3.206, "c_A": 4.94}, "gap_eV": {"r²SCAN+rVV10": 3.53, "r²SCAN": 3.55, "PBEsol": 3.08, "LDA": 3.07, "HSE06": 4.42}}, "layered hexagonal (held flat)": {"r²SCAN+rVV10": {"a_A": 3.398, "c_A": 4.245, "c_over_a": 1.249, "mean_u": 0.5, "least_and_most_buckling_of_a_column_A": [0.0, 0.0], "volume_per_cation_site_A3": 21.22, "by_element": {"Al": {"coordination": 4.6, "bond_A": 1.966, "bader_charge_e": 2.52}, "Si": {"coordination": 4.4, "bond_A": 1.848, "bader_charge_e": 3.13}, "Sc": {"coordination": 4.9, "bond_A": 2.105, "bader_charge_e": 1.88}, "Mg": {"coordination": 4.7, "bond_A": 2.094, "bader_charge_e": 1.7}, "N": {"coordination": 4.5, "bond_A": 1.991, "bader_charge_e": -2.35}}}, "r²SCAN": {"a_A": 3.402, "c_A": 4.251}, "PBEsol": {"a_A": 3.405, "c_A": 4.237}, "LDA": {"a_A": 3.379, "c_A": 4.197}, "gap_eV": {"r²SCAN+rVV10": 2.3, "r²SCAN": 2.31, "PBEsol": 1.9, "LDA": 1.85, "HSE06": 3.16}, "last_filled_and_first_empty_levels'_shifts_from_the_wurtzite_phase_eV": {"HSE06": [1.1, -0.17]}}, "rock salt": {"search": "PET-MAD relaxed 51 starts, of which 51 kept this phase, and r²SCAN+rVV10 refined 2.", "r²SCAN+rVV10": {"a_A": 4.173, "volume_per_cation_site_A3": 18.16, "by_element": {"Al": {"coordination": 5.9, "bond_A": 2.054, "bader_charge_e": 2.53}, "Sc": {"coordination": 5.9, "bond_A": 2.154, "bader_charge_e": 1.89}, "Mg": {"coordination": 5.9, "bond_A": 2.152, "bader_charge_e": 1.71}, "Si": {"coordination": 5.9, "bond_A": 1.967, "bader_charge_e": 3.09}, "N": {"coordination": 5.8, "bond_A": 2.072, "bader_charge_e": -2.36}}}, "r²SCAN": {"a_A": 4.178}, "PBEsol": {"a_A": 4.174}, "LDA": {"a_A": 4.139}, "gap_eV": {"r²SCAN+rVV10": 2.16, "r²SCAN": 2.18, "PBEsol": 1.67, "LDA": 1.61, "HSE06": 2.98}, "last_filled_and_first_empty_levels'_shifts_from_the_wurtzite_phase_eV": {"HSE06": [0.96, -0.48]}}, "zinc blende": {"search": "PET-MAD relaxed 51 starts, of which 51 kept this phase, and r²SCAN+rVV10 refined 2.", "r²SCAN+rVV10": {"a_A": 4.494, "volume_per_cation_site_A3": 22.68, "by_element": {"Al": {"coordination": 4.0, "bond_A": 1.907, "bader_charge_e": 2.48}, "Sc": {"coordination": 4.0, "bond_A": 2.06, "bader_charge_e": 1.86}, "Mg": {"coordination": 4.0, "bond_A": 2.042, "bader_charge_e": 1.69}, "Si": {"coordination": 4.0, "bond_A": 1.789, "bader_charge_e": 3.12}, "N": {"coordination": 3.8, "bond_A": 1.93, "bader_charge_e": -2.32}}}, "r²SCAN": {"a_A": 4.5}, "PBEsol": {"a_A": 4.498}, "LDA": {"a_A": 4.461}, "gap_eV": {"r²SCAN+rVV10": 2.99, "r²SCAN": 3.03, "PBEsol": 2.52, "LDA": 2.54, "HSE06": 3.71}, "last_filled_and_first_empty_levels'_shifts_from_the_wurtzite_phase_eV": {"HSE06": [0.13, -0.59]}}}, "r²SCAN+rVV10_structure_of_the_wurtzite_phase": {"cell_A": [[9.671, 0.0, 0.0], [0.0, 11.167, 0.0], [0.0, 0.0, 9.992]], "fractional_positions": {"Al": "0.9999 0.0036 0.0022; 0.1616 0.2491 0.0019; 0.9989 0.1639 0.2512; 0.1597 0.4098 0.2467; 0.9937 0.0018 0.5019; 0.1530 0.2549 0.5007; 0.9947 0.1701 0.7546; 0.9986 0.4970 0.9946; 0.1572 0.9197 0.2582; 0.9946 0.4976 0.5035; 0.1555 0.7521 0.5079; 0.9901 0.6660 0.7476; 0.1596 0.9211 0.7483; 0.3302 0.1738 0.2639; 0.5038 0.4110 0.2598; 0.5090 0.2487 0.4998; 0.3322 0.4951 0.0054; 0.5029 0.7508 0.9970; 0.5081 0.9215 0.2591; 0.5112 0.7501 0.5056; 0.5049 0.9128 0.7458; 0.8383 0.2459 0.9995; 0.6698 0.1626 0.2581; 0.6755 0.9978 0.5046; 0.8344 0.2509 0.5026; 0.6745 0.1652 0.7490; 0.8358 0.7517 0.0002; 0.8366 0.9195 0.2534; 0.6795 0.5022 0.5044; 0.8356 0.7504 0.5035; 0.6795 0.6733 0.7576; 0.8411 0.9170 0.7497", "Si": "0.1561 0.4130 0.7550; 0.8396 0.4131 0.7567", "Sc": "0.1552 0.7515 0.9905; 0.3299 0.9989 0.0101; 0.5022 0.2535 0.0026; 0.3327 0.9947 0.4823; 0.3290 0.1645 0.7363; 0.5025 0.4182 0.7362; 0.3322 0.6733 0.2418; 0.3233 0.4968 0.4829; 0.3312 0.6678 0.7430; 0.6732 0.9943 0.9939; 0.8351 0.4129 0.2451; 0.6693 0.6707 0.2415", "Mg": "0.0015 0.6673 0.2526; 0.6669 0.5027 0.9909", "N": "0.0001 0.0039 0.1940; 0.1641 0.2458 0.1938; 0.9961 0.1657 0.4439; 0.1427 0.4103 0.4348; 0.9985 0.0096 0.6914; 0.1446 0.2658 0.6933; 0.0005 0.1671 0.9434; 0.1637 0.4144 0.9332; 0.0119 0.4943 0.1782; 0.1656 0.7669 0.1924; 0.9980 0.6609 0.4630; 0.1451 0.9111 0.4464; 0.9982 0.4881 0.7017; 0.1487 0.7563 0.7026; 0.9813 0.6540 0.9342; 0.1555 0.9283 0.9350; 0.3327 0.0054 0.2312; 0.5014 0.2455 0.2164; 0.3280 0.1855 0.4588; 0.5166 0.4150 0.4588; 0.3333 0.9834 0.6927; 0.5154 0.2410 0.6896; 0.3218 0.1724 0.9437; 0.4866 0.4220 0.9359; 0.3321 0.4817 0.2041; 0.4997 0.7697 0.1851; 0.3326 0.6827 0.4624; 0.5211 0.9102 0.4473; 0.2998 0.4862 0.6914; 0.5180 0.7487 0.6936; 0.3405 0.6584 0.9570; 0.4959 0.9083 0.9327; 0.6689 0.0025 0.2037; 0.8331 0.2347 0.1890; 0.6733 0.1637 0.4499; 0.8349 0.4141 0.4541; 0.6740 0.9997 0.6981; 0.8349 0.2604 0.6958; 0.6805 0.1709 0.9349; 0.8458 0.4056 0.9313; 0.6547 0.4921 0.1957; 0.8384 0.7651 0.1865; 0.6721 0.6645 0.4534; 0.8356 0.9159 0.4460; 0.7001 0.5034 0.7011; 0.8357 0.7549 0.6930; 0.6697 0.6808 0.9451; 0.8528 0.9115 0.9369"}}, "run_times": ["one phase's search with PET-MAD, and its r²SCAN+rVV10 relaxations in our DFT code, 6 runs (96 atoms): 122 to 286 s each on 8 vCPUs (AMD EPYC 9755, Intel Xeon).", "one route's r²SCAN+rVV10 relaxations and elastic bands in our DFT code, with starts and steps from PET-MAD (96 atoms): 816 s on 8 vCPUs (AMD EPYC 9755).", "r²SCAN+rVV10 single points in our DFT code, with a search for lower electronic states and Bader charges (96 atoms): 632 s on 8 vCPUs (AMD EPYC 9755).", "the phases, bands and saddle relaxed again in r²SCAN, in our DFT code, with steps from PET-MAD (96 atoms): 456 s on 8 vCPUs (AMD EPYC 9755).", "r²SCAN single points in our DFT code, with a search for lower electronic states (96 atoms): 300 s on 8 vCPUs (AMD EPYC 9755).", "the phases, bands and saddle relaxed again in PBEsol, in our DFT code, with steps from PET-MAD (96 atoms): 393 s on 8 vCPUs (AMD EPYC 9755).", "PBEsol single points in our DFT code, with a search for lower electronic states (96 atoms): 93 s on 8 vCPUs (AMD EPYC 9755).", "the phases, bands and saddle relaxed again in LDA, in our DFT code, with steps from PET-MAD (96 atoms): 368 s on 8 vCPUs (AMD EPYC 9755).", "LDA single points in our DFT code, with a search for lower electronic states (96 atoms): 75 s on 8 vCPUs (AMD EPYC 9755).", "HSE06 single points in our DFT code, with a search for lower electronic states (96 atoms): 36 s on one H100."]}